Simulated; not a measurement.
{"formula": "Ni2B", "space_group": "C2/m", "property": "relaxed structure and formation energy", "method": {"name": "r²SCAN", "program": "dft", "known_error": "On alloys and other crystals with few anions or none in our tests, it missed measured formation enthalpies by 0.05 eV per atom and volumes by 1.5% on average. Its competing phases and elements may have used any of our builds. Put on one zero, their energies agreed within 0.13 meV per atom in nine of ten, but about one magnetic run in fifty ended in another state."}, "notes": ["A learned potential took the relaxation's first steps, and DFT finished it. No distortion of lower symmetry was looked for, except any that an order of spins or orbitals brings, so the crystal may be unstable against one.", "The hull is built from a list of measured and predicted phases of these elements, in the same method. Most of those were relaxed by a learned potential and then loosely by DFT, which in a few left the potential's cell as it was.", "In our tests the cohesive energies of 22 transition metals missed by 0.4 eV per atom on average, and a compound carries its elements' errors in proportion.", "The states at the Fermi level are averaged over about 0.1 eV.", "A label such as Ni1 counts that element's sites, in the structure's order.", "The formation energy is relative to ferromagnetic fcc Ni and α-rhombohedral B."], "structure": {"cell": {"a": 9.437, "b": 2.892, "c": 3.975, "beta": 100.95}, "sites": [["Ni", "4i", 0.0782, 0, 0.2881], ["Ni", "4i", 0.3488, 0, 0.1729], ["B", "4i", 0.2707, 0, 0.6426]], "relaxed_in": "r²SCAN", "before_relaxation": {"source": "a calculated one from the Alexandria database", "space_group": "C2/m", "cell": {"a": 9.579, "b": 2.911, "c": 4.015, "beta": 101.18}, "sites": [["Ni", "4i", 0.0781, 0, 0.2888], ["Ni", "4i", 0.3484, 0, 0.1724], ["B", "4i", 0.2707, 0, 0.6406]]}}, "values": {"formation_energy_eV_per_atom": -0.226, "energy_above_hull_meV_per_atom": 62, "cohesive_energy_eV_per_atom": 5.39, "band_gap_eV": 0.0, "states_at_fermi_level_per_eV_per_atom": 0.43, "unenhanced_sommerfeld_coefficient_mJ_per_K2_per_mol_of_atoms": 1.02, "density_g_per_cm3": 8.0, "volume_Å3_per_atom": 8.88, "magnetic_order": "none", "dimensions_of_bonding": 3, "is_polar": false, "nearest_neighbours_Å": {"B–B": 1.83, "Ni–B": 2.01}, "neighbours": {"Ni1": "3 B (2 at 2.01 and 1 at 2.08 Å) and 9 Ni at 2.44 to 2.68 Å", "Ni2": "4 B (2 at 2.05, 1 at 2.10 and 1 at 2.13 Å) and 9 Ni at 2.53 to 2.68 Å", "B": "2 B at 1.83 Å and 7 Ni at 2.01 to 2.13 Å"}, "lowest_mixture_of_other_formulas": [{"formula": "Ni5B2", "space_group": "C2/c", "share_of_atoms": 0.667, "formation_energy_eV_per_atom": -0.261, "structure_is_by_analogy": true}, {"formula": "Ni4B3", "space_group": "Pnma", "share_of_atoms": 0.333, "formation_energy_eV_per_atom": -0.283, "structure_is_from": "the Materials Project"}], "energy_above_that_mixture_meV_per_atom": 42}, "measured": ["Measured on Ni2B (I4/mcm): band gap 0 eV (metallic, no gap).", "Measured on Ni2B (I4/mcm): density 7.9 g/cm³ (298 K).", "Measured on Ni2B (CuAl2 type, I4/mcm): density 7.9 g/cm³.", "Measured on Ni2B (tetragonal, I4/mcm): formation enthalpy -63.8 kJ/mol (298 K).", "Measured on Ni2B (tetragonal, I4/mcm): formation enthalpy -63.8 kJ/mol, or -0.22 eV/atom (298 K).", "Measured on Ni2B (I4/mcm): volume 8.82 Å³/atom (diffraction)."], "notes_on_the_results": {"notes": ["The crystal lies 62 meV per atom above another structure of this formula, a measured one (COD 1511265) in space group I4/mcm. That structure has a formation energy of −0.288 eV per atom and 8.5 Å³ per atom, and is listed with 6 atoms in its primitive cell. On its own mesh of k-points, that structure's gap is zero in r²SCAN.", "No lower state came from starting with parallel or opposed spins."]}, "run_times": {"relaxation_and_ground_state": ["The learned potential PET-OMat, first guess at the structure, which DFT may not use (6 atoms): 15 s on 4 vCPUs (AMD EPYC).", "r²SCAN single point, 9 runs (6 atoms): from 8 s (672 k-points, light settings) to 22 s (1,920 k-points) on 4 vCPUs (AMD EPYC), summing to 1.9 min.", "r²SCAN single point, 4 runs (12 atoms, spin-polarised, light settings): from 7 s (294 k-points) to 15 s (336 k-points) on 16 vCPUs, summing to 43 s.", "r²SCAN relaxation (6 atoms, 800 k-points, 7 steps): 9 s on 16 vCPUs (AMD EPYC).", "r²SCAN single point with band energies (6 atoms, 864 k-points, bands at 1,117 k-points): 13 s on 16 vCPUs (AMD EPYC).", "Together these used 26 vCPU-minutes."]}}